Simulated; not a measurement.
{"formula": "K3Ti8O17", "space_group": "Cm", "property": "Bader charges", "method": {"name": "r²SCAN+U (U = 1.4 eV on Ti), with Bader's analysis of the density", "program": "our DFT code", "known_error": "In our tests on over 100 crystals, our DFT code's and VASP's mean charges of an element differed by 0.01 e in the median, and by about 0.3 e at most, in perchlorates, where our DFT code's match a calculation with all the electrons."}, "notes": ["Sites are numbered by element in the order of the structure's list, and are given only where an element's atoms differ by 0.05 e or more.", "A Bader charge is not an oxidation state: in a salt it's usually smaller, and in an alloy it also counts how the atoms share the space.", "Our own script averages the atoms' charges, and gives any maximum of the density on a bond between two like atoms of a non-metal or metalloid to those atoms.", "The remaining notes are on the crystal's structure and ground state.", "r²SCAN+U can choose the wrong magnetic order, or give one to a crystal that really has none.", "A U can give moments to a compound with one d electron that really has none, as it does the metal SrVO₃, and VO₂, whose ions really pair."], "caution": "The crystal's structure or ground state is in some doubt; see the notes after the results.", "values": {"mean_charges_e": {"K": 0.87, "Ti": 2.31, "O": -1.24}, "charges_of_unlike_sites_e": {"Ti1": 2.34, "Ti2": 2.35, "Ti3": 2.35, "Ti4": 2.34, "Ti5": 2.14, "Ti6": 2.33, "Ti7": 2.35, "Ti8": 2.32, "O1": -1.28, "O2": -1.31, "O3": -1.31, "O4": -1.31, "O5": -1.16, "O6": -1.2, "O7": -1.22, "O8": -1.18, "O9": -1.22, "O10": -1.19, "O11": -1.23, "O12": -1.18, "O13": -1.15, "O14": -1.31, "O15": -1.31, "O16": -1.3, "O17": -1.26}, "mean_basin_volumes_Å3": {"K": 19.1, "Ti": 7.2, "O": 14.3}}, "structure": {"cell": {"a": 15.746, "b": 3.805, "c": 12.107, "beta": 94.95}, "sites": [["K", "2a", 0, 0, 0], ["K", "2a", 0.0484, 0, 0.2918], ["K", "2a", 0.1159, 0, 0.6584], ["Ti", "2a", 0.3153, 0, 0.0049], ["Ti", "2a", 0.3593, 0, 0.2588], ["Ti", "2a", 0.4067, 0, 0.5098], ["Ti", "2a", 0.4491, 0, 0.7643], ["Ti", "2a", 0.6705, 0, 0.9098], ["Ti", "2a", 0.7094, 0, 0.1603], ["Ti", "2a", 0.7547, 0, 0.4143], ["Ti", "2a", 0.8012, 0, 0.6675], ["O", "2a", 0.1973, 0, 0.9275], ["O", "2a", 0.2433, 0, 0.1622], ["O", "2a", 0.2853, 0, 0.4032], ["O", "2a", 0.3303, 0, 0.6486], ["O", "2a", 0.3849, 0, 0.8999], ["O", "2a", 0.4077, 0, 0.1291], ["O", "2a", 0.4503, 0, 0.3699], ["O", "2a", 0.4939, 0, 0.6119], ["O", "2a", 0.5541, 0, 0.8342], ["O", "2a", 0.6177, 0, 0.0677], ["O", "2a", 0.666, 0, 0.3013], ["O", "2a", 0.7093, 0, 0.5443], ["O", "2a", 0.7305, 0, 0.7694], ["O", "2a", 0.7879, 0, 0.0255], ["O", "2a", 0.8319, 0, 0.2696], ["O", "2a", 0.873, 0, 0.5095], ["O", "2a", 0.9205, 0, 0.7494]], "relaxed_in": "r²SCAN+U (U = 1.4 eV on Ti)", "starting_structure": "a calculated one from the Materials Project"}, "ground_state": {"method": "r²SCAN+U", "program": "our DFT code", "energy_above_hull_meV_per_atom": 0, "magnetic_order": "ferromagnetic", "kind_of_order_is_decided_in_this_method": false}, "notes_on_the_results": {"notes": ["The remaining notes are on the crystal's structure and ground state.", "The magnetic order is undecided, since the lowest states are too close to rank with confidence."]}, "run_times": {"this_property": ["Our DFT code, r²SCAN+U single point with Bader charges (28 atoms, 120 k-points, spin-polarised): 87 s on 16 vCPUs (Intel Xeon)."]}}